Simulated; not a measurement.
{"formula": "Mg5AgGa4", "space_group": "P4/mmm", "property": "orbital make-up of the electronic states", "method": {"name": "r²SCAN, with Löwdin's projections of the states", "program": "our DFT code", "known_error": "In our tests on 61 crystals, our DFT code and VASP agreed within 0.05 eV on a centre and 1 point on a share nine times in ten, but another choice of orbitals often changes a share by 10 to 60% of itself, and typically moves a centre by 0.1 eV, or by 0.3 for an early metal's d and 0.7 for a metal's p."}, "notes": ["Our DFT code projects the states on free atoms' orbitals, made orthogonal by Löwdin's method, and our own script averages over energy, so counts and shares are approximate.", "A shell's centre is the mean energy of the middle 80% of its filled states, over all its element's atoms, and its marks are the means around their 10% and 90% points. Its count includes its share of the bonds, so a formally empty shell has one too.", "Energies are from the Fermi level, and states are counted down to −12 eV, or −17 for Ga 4s and Ga 4p. A shell may have gaps between its marks, so its centre is a mean and needn't be a level. Weight in a distant band can pull a mark far out, and the centre too.", "Densities of states are of both spins, and are converged to about 5%, except beside narrow peaks and in dips. Those at the Fermi level are averaged over about 0.1 eV, so beside a steep edge they take in its tail.", "The rest of the states lies in shells that aren't named, such as most elements' outer s, or in no orbital, as between the atoms. Most metals' empty p shells aren't projected on, so their neighbours' counts and shares take in part of that weight."], "structure": {"cell": {"a": 3.37, "c": 16.304}, "sites": [["Mg", "1a", 0, 0, 0], ["Mg", "2g", 0, 0, 0.201], ["Mg", "2g", 0, 0, 0.4023], ["Ag", "1d", 0.5, 0.5, 0.5], ["Ga", "2h", 0.5, 0.5, 0.1005], ["Ga", "2h", 0.5, 0.5, 0.3018]], "relaxed_in": "r²SCAN", "starting_structure": "a calculated one from the Alexandria database"}, "values": {"filled_shells": {"Ag 4d": {"electrons_per_atom": 9.9, "centre_eV": -5.54, "lower_mark_eV": -6.1, "upper_mark_eV": -4.9}, "Ga 4s": {"electrons_per_atom": 1.6, "centre_eV": -5.96, "lower_mark_eV": -8.9, "upper_mark_eV": -1.5}, "Ga 4p": {"electrons_per_atom": 2.8, "centre_eV": -3.04, "lower_mark_eV": -7.0, "upper_mark_eV": -0.6}}, "states_at_the_fermi_level_per_eV_per_atom": 0.31, "mean_states_per_eV_per_atom_in_ranges_from_the_fermi_level": {"−1.5 to 0 eV": 0.31, "−0.3 to 0 eV": 0.32, "0 to 0.3 eV": 0.31, "0 to 1.5 eV": 0.34}, "shares_at_the_fermi_level_percent": {"Ga 4p": 56, "Ga 4s": 14, "Ag 4d": 1, "the rest": 28}, "states_at_the_fermi_level_per_eV_per_atom_of_its_element": {"Ag 4d": 0.03, "Ga 4s": 0.11, "Ga 4p": 0.44}}, "ground_state": {"method": "r²SCAN", "program": "our DFT code", "energy_above_hull_meV_per_atom": 49, "magnetic_order": "none"}, "notes_on_the_results": {"notes": ["Within 1.5 eV of the Fermi level the density of states, per eV and atom and averaged over about 0.1 eV, is highest (0.39) at +1.00 eV. Within 1.5 eV of the Fermi level it is lowest (0.29) at the lower end of that range."]}, "run_times": {"this_property": ["Our DFT code, r²SCAN single point with density of states (10 atoms, 363 k-points, 1,444-point k-mesh for the density of states): 22 s on 16 vCPUs (Intel Xeon)."]}}